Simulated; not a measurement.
{"formula": "Ba2CaIrO6", "space_group": "Fm-3m", "property": "quasiparticle band gap", "method": {"name": "G₀W₀ from r²SCAN, without phonons or spin–orbit coupling", "program": "VASP 6.6.1", "known_error": "We have no test on such magnets, and in our tests on 16 magnetic insulators of 3d metals, G₀W₀ from r²SCAN missed the measured gap, mostly an optical one, by 0.35 eV on average and by 1.1 at worst, and was usually too narrow, but in one more, which r²SCAN leaves nearly without a gap, it was 2.3 eV too narrow."}, "notes": ["The remaining notes are on the crystal's structure and ground state.", "The magnetic orders were compared without spin–orbit coupling, which is strong on Ir, and can change which is lowest.", "r²SCAN can choose the wrong magnetic order, or give one to a crystal that really has none."], "caution": "The crystal's structure or ground state is in some doubt; see the notes after the results.", "values": {"band_gap_eV": null}, "structure": {"cell": {"a": 8.37}, "sites": [["Ba", "8c", 0.25, 0.25, 0.25], ["Ca", "4a", 0, 0, 0], ["Ir", "4b", 0.5, 0.5, 0.5], ["O", "24e", 0.2698, 0, 0]], "relaxed_in": "r²SCAN", "starting_structure": "a measured one from the Crystallography Open Database"}, "ground_state": {"method": "r²SCAN", "program": "our DFT code", "energy_above_hull_meV_per_atom": 0, "band_gap_eV": 0.53, "band_gap_with_spin_orbit_eV": 0.58, "magnetic_order": "antiferromagnetic"}, "notes_on_the_results": {"notes": ["G₀W₀ gives no result, since VASP's run in r²SCAN ended with no gap, and so would screen the crystal as a metal. The ground state has a gap, so that run settled in another state.", "The remaining notes are on the crystal's structure and ground state.", "Without a U, the gap in r²SCAN of a compound with moments on an open d shell can be several times too narrow."]}, "run_times": {"this_property": ["VASP, ground state for G₀W₀, unfinished (20 atoms, 2 k-points): 72 s on 16 vCPUs (AMD EPYC)."]}}